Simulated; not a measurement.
{"formula": "MnAt2", "space_group": "P-3m1", "property": "one free layer's structure and bands, and the energy to peel it off the crystal", "method": {"name": "r²SCAN+rVV10, with HSE06 for the gap that is marked so", "program": "dft", "known_error": "Layers with moments or a Hubbard U are all but untested against measurement, and in our tests of r²SCAN+rVV10 on others its exfoliation energies lay within the wide scatter of measurements for three crystals and 35% under the one measurement for a fourth, the gaps of 11 monolayers were on average a fifth narrower than tunnelling spectra give on a substrate (which itself narrows them), and the ionisation energies of three dichalcogenides were within 0.15 eV of the usual values on a substrate, so that with the narrow gaps their affinities came out 0.4 to 0.6 eV too large, while wide-gap BN's ionisation energy was 1.5 eV too small. Those tests were all without HSE06."}, "notes": ["The gap is called direct or indirect in the zone of the layer's magnetic cell.", "X lies along the layer's a, and Y along its b.", "The layer's other figures leave out spin–orbit coupling.", "The free layer keeps the order of spins that it has within the crystal, and no other was tried.", "The layer was relaxed with about 14 Å of vacuum between its images, keeping its symmetry, and wasn't tested for distortions or unstable vibrations. Its cell is converged to about 0.3% by its stress, with any steps made between relaxations in fixed cells.", "The space group and the ground state are the bulk crystal's, as are the sizes of the errors in the later notes, though their warnings about the method hold for the layer too.", "The remaining notes are on the crystal's structure and ground state.", "Nearly all the compounds of At from which the hull is built are copies of like elements' compounds, so a missing competing phase is likelier than usual.", "Spin–orbit coupling, left out unless a result names it, is strong in At. In our r²SCAN tests it raised four astatides' formation energies by 0.2 eV per At atom, lowered KAtF₄'s by as much, and narrowed the astatides' gaps by up to 0.9 eV.", "Without a U, the gap in r²SCAN+rVV10 of a compound with moments on an open d shell can be several times too narrow.", "With spin–orbit coupling a gap in r²SCAN+rVV10 is usually too narrow, so it needn't be nearer the real one than the gap without.", "r²SCAN+rVV10 can choose the wrong magnetic order, or give one to a crystal that really has none."], "caution": "Some of these results are doubtful; see the notes after them.", "values": {"exfoliation_energy_meV_per_Å2": 14.4, "exfoliation_energy_meV_per_atom": 74, "layer_band_gap_eV": 2.3, "layer_gap_is_direct": null, "layer_least_direct_gap_eV": 2.33, "layer_least_direct_gap_at": "a point 0.8 of the way from Γ to X", "layer_band_gap_hse06_eV": 3.29, "layer_band_gap_with_spin_orbit_eV": 1.76, "layer_ionisation_energy_eV": 5.64, "layer_electron_affinity_eV": 3.34, "layer_magnetic_order": "antiferromagnetic", "layer_thickness_between_outermost_nuclei_Å": 3.46, "layer_strain_when_freed_percent": 0.0, "layer_spacing_in_the_crystal_Å": 7.01, "shortest_contact_between_layers_Å": 4.31}, "structure": {"free_layer": {"layer_group_in_its_standard_setting": "p-3m1", "cell": {"a": 7.314, "b": 8.467, "gamma": 90.0}, "columns": ["element", "x", "y", "height_Å", "moment_within_its_sphere_μB"], "atoms": [["Mn", 0.0, 0.0, 0.0, -4.56], ["Mn", 0.0, 0.5, 0.0, 4.56], ["Mn", 0.5, 0.25, 0.0, 4.56], ["Mn", 0.5, 0.75, 0.0, -4.56], ["At", 0.1671, 0.25, -1.728, 0.02], ["At", 0.1671, 0.75, -1.728, -0.02], ["At", 0.6671, 0.0, -1.728, -0.02], ["At", 0.6671, 0.5, -1.728, 0.02], ["At", 0.3329, 0.0, 1.728, -0.02], ["At", 0.3329, 0.5, 1.728, 0.02], ["At", 0.8329, 0.25, 1.728, 0.02], ["At", 0.8329, 0.75, 1.728, -0.02]], "relaxed_in": "r²SCAN+rVV10"}, "bulk_crystal": {"cell": {"a": 4.228, "c": 7.009}, "sites": [["Mn", "1a", 0, 0, 0], ["At", "2d", "1/3", "2/3", 0.2465]], "relaxed_in": "r²SCAN+rVV10", "starting_structure": "a guess, made by putting other elements into another crystal's structure, with its cell estimated from like compounds, by learned potentials and a fit to DFT's volumes"}}, "ground_state": {"method": "r²SCAN+rVV10", "program": "dft", "energy_above_hull_meV_per_atom": 0, "magnetic_order": "antiferromagnetic"}, "notes_on_the_results": {"notes": ["The layer's gap comes out indirect, with its valence top at a point 0.4 of the way from Γ to X and its conduction bottom at a point 0.9 of the way from Γ to X, but by under 0.1 eV, too little for the method to settle.", "In HSE06, by the DFT code, at the same positions and without spin–orbit coupling, the layer's gap is 3.29 eV. The crystal's gap in HSE06 is 2.94 eV.", "In the DFT code's r²SCAN+rVV10, the layer's gap is 1.76 eV with spin–orbit coupling and 2.30 eV without. The run with the coupling was started with the spins along the layer's normal.", "The cell given is the layer's magnetic one, with 4 times the area of its chemical cell.", "The shortest contact between the crystal's layers is At–At, which may be partly a chemical bond, unlike those in the van der Waals crystals of our tests."]}, "run_times": {"this_property": ["r²SCAN+rVV10 single point, 7 runs (12 atoms, spin-polarised): from 23 s (48 k-points) to 48 s (12 k-points, cell with vacuum) on 16 vCPUs (AMD EPYC), summing to 4.0 min.", "r²SCAN+rVV10 relaxation in a fixed cell (12 atoms, 12 k-points, spin-polarised, cell with vacuum, 2 steps): 74 s on 16 vCPUs (AMD EPYC).", "r²SCAN+rVV10 single point with band energies, 9 runs (12 atoms, spin-polarised, cell with vacuum): from 44 s (12 k-points, bands at 9 k-points) to 82 s (12 k-points, bands at 29 k-points) on 16 vCPUs (AMD EPYC), summing to 8.9 min.", "HSE06 single point with band energies (12 atoms, 9 k-points, bands at 8 k-points, spin-polarised, cell with vacuum): 2.5 min on 32 vCPUs (AMD EPYC).", "HSE06 single point with band energies (12 atoms, 3×3×3 k-mesh, bands at 8 k-points, spin-polarised): 2.9 min on 16 vCPUs (AMD EPYC).", "r²SCAN+rVV10+SOC single point with band energies, 2 runs (12 atoms, 8 k-points, cell with vacuum): 6.8 min (bands at 14 k-points) and 1.9 h (with a search for the band edges over many further k-points) on 16 vCPUs (AMD EPYC).", "Together these used 38 vCPU-hours."]}}